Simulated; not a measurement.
{"formula": "Zr3Br4Cl2", "space_group": "P3m1", "property": "refractive index and optical absorption", "method": {"name": "r²SCAN+rVV10 by independent particles, moved to HSE06's gap, without excitons, local fields, phonons or spin–orbit coupling", "program": "dft", "known_error": "In our tests on 54 crystals with direct gaps over 1.2 eV, it missed the refractive index measured below the gap by 3% on average, while Abbe numbers were about a quarter too high, and absorption near the edge was often only half the measured."}, "notes": ["Local fields would lower the index and the absorption most for light polarised perpendicular to its layers. In our tests on four layered semiconductors, that index less the one within the layers was 0.2 to 0.6 too high, so a large birefringence may be half the real one, and a small one many times too small or of the wrong sign.", "The onsets share the error of HSE06's gap. In our tests on 150 semiconductors to which it gave 1 to 4 eV, HSE06 missed the measured gap by 0.3 eV on average, and was up to about 1 eV too narrow in ionic ones."], "caution": "The crystal's structure or ground state is in some doubt; see the notes after the results.", "structure": {"cell": {"a": 3.487, "c": 20.779}, "sites": [["Zr", "1a", 0, 0, 0], ["Zr", "1a", 0, 0, 0.3449], ["Zr", "1b", "1/3", "2/3", 0.6658], ["Br", "1a", 0, 0, 0.5768], ["Br", "1a", 0, 0, 0.7548], ["Br", "1b", "1/3", "2/3", 0.089], ["Br", "1b", "1/3", "2/3", 0.911], ["Cl", "1b", "1/3", "2/3", 0.2643], ["Cl", "1b", "1/3", "2/3", 0.4255]], "relaxed_in": "r²SCAN+rVV10", "starting_structure": "a calculated one from the Alexandria database"}, "values": {"refractive_index_at_long_wavelengths": 2.89, "electronic_permittivity": 8.53, "refractive_index_at_589_nm": 4.3, "refractive_index_at_589_nm_by_polarisation": {"across c": 5.19, "along c": 2.52}, "birefringence_at_long_wavelengths": 0.958, "birefringence_at_589_nm": 2.673, "abbe_number": null, "onset_of_direct_absorption_at_1_per_μm_eV": 1.81, "onset_above_band_gap_eV": 0.77, "onset_of_direct_absorption_at_10_per_μm_eV": 1.98, "direct_absorption_at_589_nm_per_μm": 22, "efficiency_of_an_ideal_solar_cell_0.5_μm_thick_by_direct_absorption_percent": 12.8}, "ground_state": {"method": "r²SCAN+rVV10", "program": "dft", "energy_above_hull_meV_per_atom": 15, "magnetic_order": "none"}, "notes_on_the_results": {"notes": ["Every transition is moved up by 0.43 eV, which makes the least direct gap 1.81 eV, as in HSE06. The band gap in HSE06 is 1.04 eV, and without phonons nothing is absorbed between the two.", "The transition across r²SCAN+rVV10's least direct gap, at A, is weak: its Kane energy 2|p|²/m is 0.78 eV, as a mean over polarisations (1.2 across c and 0.00 along c). That is summed over the 2 transitions within about 0.03 eV of the lowest. The first transition at that point whose mean Kane energy is 1 eV or more lies 0.30 eV higher.", "Some polarisation reaches 1 per μm at 1.81 eV, and at 2.00 eV all of them do, a spread of 0.19 eV. By axis, it is first reached at 1.81 eV across c and 2.00 eV along c.", "Up to 9 eV, the mean ε₂, smoothed by 0.1 eV, has peaks of 17 at 2.6 eV and 7.9 at 7.5 eV.", "Light of 589 nm lies above the direct gap, so the index there is the real part of a complex one, which we haven't tested and which can change fast with the wavelength. The mean index doesn't rise from 656 nm to 486, where it is 3.94 and 3.62, so it has no Abbe number.", "The mean indices, the absorption, its onsets and the efficiency are from n and k averaged over the three principal polarisations, whose permittivities are the eigenvalues of the complex tensor. The electronic permittivity is the mean of those eigenvalues in the static limit, and so needn't be the mean index squared. At 589 nm the three polarisations have indices of 2.52, 5.19 and 5.19, and coefficients 4πk/λ of 4.2, 31 and 31 per μm. Where the polarisations differ much, a real film or powder can be far from their mean, depending on its grains' size and orientation.", "Sunlight (AM1.5G) offers 46.2 mA/cm² above the band gap of 1.04 eV, of which a film 500 nm thick on a mirror, with no reflection at its front, absorbs 19.2 by direct transitions. With only the radiative loss of a perfect absorber with that gap, a film's efficiency would be 12.8%. With so indirect a gap a real film also absorbs with a phonon's help, as silicon does, and could be far more efficient.", "The remaining notes are on the crystal's structure and ground state.", "At its size, the gap in r²SCAN+rVV10 is typically 20 to 40% too narrow, by our tests, and can be under half the real one."]}, "run_times": {"this_property": ["HSE06 single point with band energies (9 atoms, 144 k-points, bands at 3 k-points): 28 s on 16 vCPUs (AMD EPYC).", "r²SCAN+rVV10 single point with independent-particle optics (9 atoms, 200 k-points, 95 bands, k·p interpolation between the k-points): 59 s on 4 vCPUs (Intel Xeon).", "r²SCAN+rVV10 single point with independent-particle optics (9 atoms, 200 k-points, 1 k-point for the optics, 29 empty bands): 43 s on 4 vCPUs (Intel Xeon).", "Together these used 14 vCPU-minutes."]}}